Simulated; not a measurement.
{"material": "amorphous Hf₀.₈Sm₀.₂O₁.₉ on GaN", "family": "amorphous insulators on GaN and silicon carbide", "design": {"channel": "GaN", "host": "Hf", "guest": "Sm", "share": 0.2, "nitrogen": 0}, "what": "one periodic stack of amorphous Hf₀.₈Sm₀.₂O₁.₉ and GaN(0001), with two interfaces", "formula": "Ga120Hf32Sm8H18N120O85", "method": "Quenched from the melt with the learned potential PET-MAD, and partly relaxed in r²SCAN (our DFT code) with the channel's inner planes held. The barriers use this stack's line-up, HSE06 edges for the channel, and dielectric-dependent PBE0 edges for the vibrating glass. The channel is two mirrored halves, whose backs are capped with hydrogen and face each other across a gap.", "check_against_measurements": {"summary": "Barriers for holes were compared with 18 photoemission values from three groups, mostly of simple oxides on GaN. A change of insulator within one group's values was 0.63 eV off, against 1.03 eV for predicting no change, but among the metal oxides alone it was hardly better than predicting no change. Barriers for electrons failed the same check (1.6 eV off, no better than no change), and oxynitrides, the interface's own dipole and the other properties are unchecked.", "properties": {"barrier for holes": {"bar": "missed, with an error in a change of 0.63 eV, where 0.5 was allowed and predicting no change gives 1.03", "least_change_taken_as_resolved": "0.65 eV"}}, "failed": {"barrier for electrons": "an error in a change of 1.63 eV, against a bar of 0.50 and 1.60 for predicting no change"}}, "known_limit": "Against 12 measured cases on GaN and SiC, ten of this method's conduction edges were within about 0.8 eV, as often high as low. MgO's was about 3 eV too low, and that of an oxide of Al and Ti 1.5 eV too high. So a change in the barrier for electrons between insulators was no better than predicting none. Where our DFT code holds a lanthanide's 4f shell in the core, it uses pslibrary's PAW files with an added f projector. That projector was set by agreement with VASP, so a repeat in VASP isn't wholly independent.", "caveats": ["The learned potential treated Sm as Y. DFT has Sm with its 4f shell in the core, so the edges leave out any 4f levels.", "By our own rule, a cell is partly crystallised if its cations' strongest Bragg peak is over half a perfect crystal's. Glassy ones have 0.15 to 0.4 of it, and some lie between.", "The hybrid's gaps of these glasses can miss those of real films by about 2 eV either way. Silica's is 9.9 eV against a measured 8.9 (Afanas'ev and Stesmans, 2000), and MgO's barriers on GaN are 2.3 eV for holes and 0.1 for electrons, against a measured 1.2 and 2.8 (Supardan and colleagues, 2019)."], "against_photoemission": "This very pair wasn't compared. In the check's HfO₂ on GaN, the barrier for holes is 0.31 eV above the median of 2 series of measurements (whose values span 1.3 eV). This design may miss by another amount.", "quench_ps": 13.8, "partly_crystallised": false, "strongest_bragg_peak_of_the_cations": 0.191, "barriers_ev": {"electrons": 1.991, "holes": 1.045}, "r2scan_gap_at_one_k_point_ev": 2.135, "largest_force_left_ev_angstrom": 0.048, "structure_from_learned_potential": {"lattice_angstrom": [[9.567, 5.524, 0.0], [-9.567, 5.524, 0.0], [0.0, 0.0, 46.979]], "sites_fractional": [["Ga", 0.9989, 0.5061, 0.5976], ["Ga", 0.1702, 0.8424, 0.5979], ["Ga", 0.9982, 0.0027, 0.5973], ["Ga", 0.1649, 0.3389, 0.5976], ["Ga", 0.3325, 0.6699, 0.6018], ["Ga", 0.3323, 0.1756, 0.5961], ["Ga", 0.504, 0.5029, 0.5974], ["Ga", 0.6654, 0.8357, 0.5977], ["Ga", 0.5014, 0.0053, 0.5966], ["Ga", 0.6672, 0.3362, 0.5986], ["Ga", 0.8388, 0.6735, 0.5968], ["Ga", 0.8349, 0.168, 0.5937], ["N", 0.1686, 0.6724, 0.5854], ["N", 0.3358, 0.0081, 0.5838], ["N", 0.1648, 0.1727, 0.5834], ["N", 0.3348, 0.505, 0.5855], ["N", 0.4954, 0.8343, 0.5847], ["N", 0.5014, 0.3363, 0.5833], ["N", 0.6692, 0.6717, 0.5838], ["N", 0.832, 0.9993, 0.5826], ["N", 0.6672, 0.1706, 0.5833], ["N", 0.8333, 0.5026, 0.5834], ["N", 0.0047, 0.8399, 0.5836], ["N", 0.0009, 0.34, 0.5833], ["Ga", 0.1677, 0.6675, 0.543], ["Ga", 0.3335, 0.0009, 0.5421], ["Ga", 0.1662, 0.1675, 0.542], ["Ga", 0.3337, 0.5012, 0.543], ["Ga", 0.4987, 0.8326, 0.5427], ["Ga", 0.5006, 0.3339, 0.542], ["Ga", 0.6671, 0.6674, 0.5423], ["Ga", 0.833, 0.9989, 0.5415], ["Ga", 0.6661, 0.1676, 0.5417], ["Ga", 0.8333, 0.4999, 0.5422], ["Ga", 0.0008, 0.8341, 0.5421], ["Ga", 0.001, 0.335, 0.5417], ["N", 0.0, 0.5, 0.5283], ["N", 0.1667, 0.8333, 0.5283], ["N", 0.0, 0.0, 0.5283], ["N", 0.1667, 0.3333, 0.5283], ["N", 0.3333, 0.6667, 0.5283], ["N", 0.3333, 0.1667, 0.5283], ["N", 0.5, 0.5, 0.5283], ["N", 0.6667, 0.8333, 0.5283], ["N", 0.5, 0.0, 0.5283], ["N", 0.6667, 0.3333, 0.5283], ["N", 0.8333, 0.6667, 0.5283], ["N", 0.8333, 0.1667, 0.5283], ["Ga", 0.0, 0.5, 0.4867], ["Ga", 0.1667, 0.8333, 0.4867], ["Ga", 0.0, 0.0, 0.4867], ["Ga", 0.1667, 0.3333, 0.4867], ["Ga", 0.3333, 0.6667, 0.4867], ["Ga", 0.3333, 0.1667, 0.4867], ["Ga", 0.5, 0.5, 0.4867], ["Ga", 0.6667, 0.8333, 0.4867], ["Ga", 0.5, 0.0, 0.4867], ["Ga", 0.6667, 0.3333, 0.4867], ["Ga", 0.8333, 0.6667, 0.4867], ["Ga", 0.8333, 0.1667, 0.4867], ["N", 0.1667, 0.6667, 0.473], ["N", 0.3333, 1.0, 0.473], ["N", 0.1667, 0.1667, 0.473], ["N", 0.3333, 0.5, 0.473], ["N", 0.5, 0.8333, 0.473], ["N", 0.5, 0.3333, 0.473], ["N", 0.6667, 0.6667, 0.473], ["N", 0.8333, 1.0, 0.473], ["N", 0.6667, 0.1667, 0.473], ["N", 0.8333, 0.5, 0.473], ["N", 0.0, 0.8333, 0.473], ["N", 1.0, 0.3333, 0.473], ["Ga", 0.1667, 0.6667, 0.4314], ["Ga", 0.3333, 1.0, 0.4314], ["Ga", 0.1667, 0.1667, 0.4314], ["Ga", 0.3333, 0.5, 0.4314], ["Ga", 0.5, 0.8333, 0.4314], ["Ga", 0.5, 0.3333, 0.4314], ["Ga", 0.6667, 0.6667, 0.4314], ["Ga", 0.8333, 1.0, 0.4314], ["Ga", 0.6667, 0.1667, 0.4314], ["Ga", 0.8333, 0.5, 0.4314], ["Ga", 0.0, 0.8333, 0.4314], ["Ga", 1.0, 0.3333, 0.4314], ["N", 0.0, 0.5, 0.4178], ["N", 0.1667, 0.8333, 0.4178], ["N", 0.0, 0.0, 0.4178], ["N", 0.1667, 0.3333, 0.4178], ["N", 0.3333, 0.6667, 0.4178], ["N", 0.3333, 0.1667, 0.4178], ["N", 0.5, 0.5, 0.4178], ["N", 0.6667, 0.8333, 0.4178], ["N", 0.5, 0.0, 0.4178], ["N", 0.6667, 0.3333, 0.4178], ["N", 0.8333, 0.6667, 0.4178], ["N", 0.8333, 0.1667, 0.4178], ["Ga", 0.0, 0.5, 0.3761], ["Ga", 0.1667, 0.8333, 0.3761], ["Ga", 0.0, 0.0, 0.3761], ["Ga", 0.1667, 0.3333, 0.3761], ["Ga", 0.3333, 0.6667, 0.3761], ["Ga", 0.3333, 0.1667, 0.3761], ["Ga", 0.5, 0.5, 0.3761], ["Ga", 0.6667, 0.8333, 0.3761], ["Ga", 0.5, 0.0, 0.3761], ["Ga", 0.6667, 0.3333, 0.3761], ["Ga", 0.8333, 0.6667, 0.3761], ["Ga", 0.8333, 0.1667, 0.3761], ["N", 0.1667, 0.6667, 0.3625], ["N", 0.3333, 1.0, 0.3625], ["N", 0.1667, 0.1667, 0.3625], ["N", 0.3333, 0.5, 0.3625], ["N", 0.5, 0.8333, 0.3625], ["N", 0.5, 0.3333, 0.3625], ["N", 0.6667, 0.6667, 0.3625], ["N", 0.8333, 1.0, 0.3625], ["N", 0.6667, 0.1667, 0.3625], ["N", 0.8333, 0.5, 0.3625], ["N", 0.0, 0.8333, 0.3625], ["N", 1.0, 0.3333, 0.3625], ["H", 0.3333, 1.0, 0.3408], ["H", 0.1667, 0.1667, 0.3408], ["H", 0.3333, 0.5, 0.3408], ["H", 0.5, 0.8333, 0.3408], ["H", 0.6667, 0.6667, 0.3408], ["H", 0.6667, 0.1667, 0.3408], ["H", 0.8333, 0.5, 0.3408], ["H", 0.0, 0.8333, 0.3408], ["H", 1.0, 0.3333, 0.3408], ["Ga", 0.9999, 0.4964, 0.9994], ["Ga", 0.1638, 0.8295, 0.9999], ["Ga", 0.9962, 0.998, 0.9989], ["Ga", 0.1633, 0.3275, 0.9991], ["Ga", 0.3264, 0.6621, 0.0007], ["Ga", 0.3274, 0.1628, 0.0006], ["Ga", 0.4971, 0.4963, 0.9968], ["Ga", 0.6632, 0.8322, 0.9998], ["Ga", 0.4965, 0.9956, 0.0011], ["Ga", 0.6586, 0.3261, 0.0021], ["Ga", 0.8327, 0.6656, 0.0065], ["Ga", 0.8315, 0.1631, 0.0009], ["N", 0.1613, 0.6621, 0.0146], ["N", 0.3299, 0.9964, 0.0136], ["N", 0.1602, 0.1613, 0.0139], ["N", 0.3324, 0.4964, 0.0122], ["N", 0.4962, 0.8278, 0.0142], ["N", 0.4956, 0.3335, 0.0141], ["N", 0.6631, 0.6638, 0.0124], ["N", 0.8289, 0.996, 0.0139], ["N", 0.6649, 0.1625, 0.0146], ["N", 0.8307, 0.4961, 0.0127], ["N", 0.9982, 0.8332, 0.0141], ["N", 0.9968, 0.3301, 0.0138], ["Ga", 0.1662, 0.6661, 0.0555], ["Ga", 0.3331, 0.9998, 0.0552], ["Ga", 0.1657, 0.1662, 0.0551], ["Ga", 0.3333, 0.4991, 0.0544], ["Ga", 0.4995, 0.8326, 0.0554], ["Ga", 0.4988, 0.3338, 0.0552], ["Ga", 0.664, 0.666, 0.0554], ["Ga", 0.8331, 0.9997, 0.0552], ["Ga", 0.6668, 0.1655, 0.0557], ["Ga", 0.8337, 0.4981, 0.0558], ["Ga", 0.0018, 0.8355, 0.0559], ["Ga", 0.0, 0.3329, 0.0551], ["N", 0.0, 0.5, 0.0689], ["N", 0.1667, 0.8333, 0.0689], ["N", 0.0, 0.0, 0.0689], ["N", 0.1667, 0.3333, 0.0689], ["N", 0.3333, 0.6667, 0.0689], ["N", 0.3333, 0.1667, 0.0689], ["N", 0.5, 0.5, 0.0689], ["N", 0.6667, 0.8333, 0.0689], ["N", 0.5, 0.0, 0.0689], ["N", 0.6667, 0.3333, 0.0689], ["N", 0.8333, 0.6667, 0.0689], ["N", 0.8333, 0.1667, 0.0689], ["Ga", 0.0, 0.5, 0.1106], ["Ga", 0.1667, 0.8333, 0.1106], ["Ga", 0.0, 0.0, 0.1106], ["Ga", 0.1667, 0.3333, 0.1106], ["Ga", 0.3333, 0.6667, 0.1106], ["Ga", 0.3333, 0.1667, 0.1106], ["Ga", 0.5, 0.5, 0.1106], ["Ga", 0.6667, 0.8333, 0.1106], ["Ga", 0.5, 0.0, 0.1106], ["Ga", 0.6667, 0.3333, 0.1106], ["Ga", 0.8333, 0.6667, 0.1106], ["Ga", 0.8333, 0.1667, 0.1106], ["N", 0.1667, 0.6667, 0.1242], ["N", 0.3333, 1.0, 0.1242], ["N", 0.1667, 0.1667, 0.1242], ["N", 0.3333, 0.5, 0.1242], ["N", 0.5, 0.8333, 0.1242], ["N", 0.5, 0.3333, 0.1242], ["N", 0.6667, 0.6667, 0.1242], ["N", 0.8333, 1.0, 0.1242], ["N", 0.6667, 0.1667, 0.1242], ["N", 0.8333, 0.5, 0.1242], ["N", 0.0, 0.8333, 0.1242], ["N", 1.0, 0.3333, 0.1242], ["Ga", 0.1667, 0.6667, 0.1659], ["Ga", 0.3333, 1.0, 0.1659], ["Ga", 0.1667, 0.1667, 0.1659], ["Ga", 0.3333, 0.5, 0.1659], ["Ga", 0.5, 0.8333, 0.1659], ["Ga", 0.5, 0.3333, 0.1659], ["Ga", 0.6667, 0.6667, 0.1659], ["Ga", 0.8333, 1.0, 0.1659], ["Ga", 0.6667, 0.1667, 0.1659], ["Ga", 0.8333, 0.5, 0.1659], ["Ga", 0.0, 0.8333, 0.1659], ["Ga", 1.0, 0.3333, 0.1659], ["N", 0.0, 0.5, 0.1795], ["N", 0.1667, 0.8333, 0.1795], ["N", 0.0, 0.0, 0.1795], ["N", 0.1667, 0.3333, 0.1795], ["N", 0.3333, 0.6667, 0.1795], ["N", 0.3333, 0.1667, 0.1795], ["N", 0.5, 0.5, 0.1795], ["N", 0.6667, 0.8333, 0.1795], ["N", 0.5, 0.0, 0.1795], ["N", 0.6667, 0.3333, 0.1795], ["N", 0.8333, 0.6667, 0.1795], ["N", 0.8333, 0.1667, 0.1795], ["Ga", 0.0, 0.5, 0.2211], ["Ga", 0.1667, 0.8333, 0.2211], ["Ga", 0.0, 0.0, 0.2211], ["Ga", 0.1667, 0.3333, 0.2211], ["Ga", 0.3333, 0.6667, 0.2211], ["Ga", 0.3333, 0.1667, 0.2211], ["Ga", 0.5, 0.5, 0.2211], ["Ga", 0.6667, 0.8333, 0.2211], ["Ga", 0.5, 0.0, 0.2211], ["Ga", 0.6667, 0.3333, 0.2211], ["Ga", 0.8333, 0.6667, 0.2211], ["Ga", 0.8333, 0.1667, 0.2211], ["N", 0.1667, 0.6667, 0.2348], ["N", 0.3333, 1.0, 0.2348], ["N", 0.1667, 0.1667, 0.2348], ["N", 0.3333, 0.5, 0.2348], ["N", 0.5, 0.8333, 0.2348], ["N", 0.5, 0.3333, 0.2348], ["N", 0.6667, 0.6667, 0.2348], ["N", 0.8333, 1.0, 0.2348], ["N", 0.6667, 0.1667, 0.2348], ["N", 0.8333, 0.5, 0.2348], ["N", 0.0, 0.8333, 0.2348], ["N", 1.0, 0.3333, 0.2348], ["H", 0.3333, 1.0, 0.2565], ["H", 0.1667, 0.1667, 0.2565], ["H", 0.3333, 0.5, 0.2565], ["H", 0.5, 0.8333, 0.2565], ["H", 0.6667, 0.6667, 0.2565], ["H", 0.6667, 0.1667, 0.2565], ["H", 0.8333, 0.5, 0.2565], ["H", 0.0, 0.8333, 0.2565], ["H", 1.0, 0.3333, 0.2565], ["O", 0.1419, 0.3318, 0.6382], ["O", 0.5398, 0.4312, 0.737], ["O", 0.591, 0.7205, 0.7594], ["O", 0.1648, 0.2826, 0.8023], ["O", 0.6378, 0.99, 0.9136], ["Hf", 0.679, 0.2871, 0.7065], ["O", 0.7745, 0.2299, 0.6798], ["O", 0.6528, 0.8561, 0.6362], ["O", 0.1893, 0.5593, 0.8298], ["O", 0.6881, 0.5835, 0.8762], ["O", 0.7574, 0.3653, 0.7468], ["Hf", 0.3306, 0.2508, 0.8672], ["O", 0.206, 0.868, 0.6374], ["O", 0.1384, 0.4977, 0.9105], ["Hf", 0.1093, 0.3309, 0.7199], ["O", 0.2031, 0.7735, 0.8622], ["Sm", 0.4154, 0.5572, 0.6682], ["Hf", 0.7532, 0.1814, 0.7675], ["Hf", 0.6571, 0.1582, 0.9381], ["O", 0.9564, 0.977, 0.9611], ["Hf", 0.7082, 0.5263, 0.6564], ["O", 0.9125, 0.2443, 0.7352], ["O", 0.9506, 0.817, 0.8615], ["O", 0.3172, 0.6797, 0.9618], ["O", 0.3923, 0.6906, 0.7949], ["O", 0.3246, 0.1782, 0.9626], ["O", 0.3237, 0.7996, 0.9121], ["O", 0.1492, 0.1145, 0.8455], ["Hf", 0.5429, 0.157, 0.8168], ["Sm", 0.9511, 0.4221, 0.8177], ["O", 0.6284, 0.6083, 0.6844], ["O", 0.8954, 0.2093, 0.7977], ["Sm", 0.4418, 0.9797, 0.8791], ["Hf", 0.6549, 0.6497, 0.7255], ["O", 0.4682, 0.6633, 0.9083], ["O", 0.6774, 0.462, 0.9228], ["Hf", 0.8273, 0.9805, 0.9348], ["O", 0.4824, 0.2298, 0.7834], ["O", 0.6014, 0.1087, 0.7339], ["Hf", 0.0721, 0.92, 0.7201], ["O", 0.8571, 0.8523, 0.7183], ["O", 0.668, 0.3502, 0.6374], ["O", 0.8562, 0.6739, 0.6354], ["Hf", 0.6751, 0.0174, 0.6563], ["Sm", 0.3454, 0.2405, 0.7237], ["O", 0.5183, 0.4985, 0.9569], ["O", 0.1159, 0.8154, 0.8137], ["O", 0.8945, 0.9118, 0.8053], ["O", 0.0052, 0.0187, 0.6358], ["O", 0.3635, 0.9921, 0.8315], ["Hf", 0.5878, 0.5216, 0.8358], ["Hf", 0.6408, 0.4225, 0.775], ["Hf", 0.7833, 0.8252, 0.8655], ["Hf", 0.1398, 0.1634, 0.6592], ["O", 0.5138, 0.0314, 0.6376], ["Hf", 0.2971, 0.7783, 0.8218], ["O", 0.0046, 0.5042, 0.6379], ["O", 0.2741, 0.3458, 0.6932], ["O", 0.6256, 0.2851, 0.9641], ["Hf", 0.1372, 0.6709, 0.9352], ["O", 0.8281, 0.1569, 0.9601], ["O", 0.3533, 0.8924, 0.6858], ["Hf", 0.3536, 0.0409, 0.6588], ["O", 0.2779, 0.0263, 0.7369], ["O", 0.4124, 0.3705, 0.9032], ["Hf", 0.8505, 0.0339, 0.7204], ["O", 0.5115, 0.1613, 0.9142], ["O", 0.5916, 0.0281, 0.7948], ["O", 0.6378, 0.1317, 0.8557], ["Hf", 0.1491, 0.9187, 0.8515], ["Hf", 0.4726, 0.294, 0.9373], ["Hf", 0.9951, 0.1283, 0.8212], ["O", 0.2299, 0.4556, 0.7527], ["O", 0.9351, 0.153, 0.9089], ["Hf", 0.8185, 0.4937, 0.893], ["O", 0.819, 0.3099, 0.9114], ["Sm", 0.1575, 0.6903, 0.6658], ["O", 0.514, 0.9868, 0.9621], ["O", 0.5012, 0.3032, 0.8451], ["O", 0.7615, 0.0007, 0.7582], ["Hf", 0.3033, 0.4718, 0.8093], ["O", 0.3264, 0.79, 0.7459], ["O", 0.3205, 0.6571, 0.6419], ["O", 0.0642, 0.7493, 0.7026], ["O", 0.4848, 0.4786, 0.7979], ["O", 0.3643, 0.4562, 0.8497], ["O", 0.6866, 0.9593, 0.6953], ["O", 0.9912, 0.1814, 0.6846], ["O", 0.6531, 0.8292, 0.9597], ["Sm", 0.291, 0.6151, 0.8767], ["O", 0.4379, 0.8038, 0.8508], ["Hf", 0.9654, 0.331, 0.6592], ["O", 0.525, 0.5047, 0.6363], ["Hf", 0.9357, 0.7417, 0.7922], ["O", 0.0074, 0.4884, 0.9599], ["O", 0.8376, 0.1645, 0.6332], ["Hf", 0.4061, 0.964, 0.7249], ["O", 0.4764, 0.1865, 0.6939], ["O", 0.9831, 0.6423, 0.9093], ["O", 0.7801, 0.6219, 0.7554], ["O", 0.034, 0.8147, 0.7561], ["O", 0.7504, 0.5652, 0.8108], ["Hf", 0.3866, 0.6535, 0.7501], ["Hf", 0.8293, 0.1994, 0.8732], ["O", 0.4562, 0.6418, 0.7123], ["Sm", 0.9478, 0.5878, 0.7364], ["O", 0.084, 0.4665, 0.6932], ["Hf", 0.4777, 0.8116, 0.9376], ["O", 0.9963, 0.2772, 0.8489], ["O", 0.1954, 0.0477, 0.6848], ["O", 0.1408, 0.3185, 0.9609], ["O", 0.3138, 0.1759, 0.6363], ["O", 0.6369, 0.7243, 0.8359], ["O", 0.8246, 0.0158, 0.8549], ["O", 0.1324, 0.7984, 0.9625], ["O", 0.9767, 0.5759, 0.7833], ["O", 0.7598, 0.8045, 0.9092], ["Hf", 0.0174, 0.3345, 0.9348], ["O", 0.0877, 0.1284, 0.7304], ["Hf", 0.5972, 0.5912, 0.9168], ["Sm", 0.6577, 0.8615, 0.7961], ["O", 0.7851, 0.489, 0.6951], ["O", 0.2906, 0.0616, 0.8809], ["O", 0.8538, 0.4044, 0.8595], ["O", 0.7306, 0.3142, 0.7998]]}, "structure_after_r2scan": {"lattice_angstrom": [[9.567, 5.524, 0.0], [-9.567, 5.524, 0.0], [0.0, 0.0, 46.979]], "sites_fractional": [["Ga", 0.9996, 0.5037, 0.5971], ["Ga", 0.1737, 0.8451, 0.5974], ["Ga", 0.0006, 0.0034, 0.5971], ["Ga", 0.1667, 0.3386, 0.598], ["Ga", 0.336, 0.6703, 0.6008], ["Ga", 0.3347, 0.1759, 0.5959], ["Ga", 0.5087, 0.5039, 0.597], ["Ga", 0.6676, 0.8366, 0.5971], ["Ga", 0.5033, 0.0062, 0.5961], ["Ga", 0.6697, 0.3363, 0.5979], ["Ga", 0.8433, 0.6747, 0.5962], ["Ga", 0.8369, 0.1683, 0.594], ["N", 0.1698, 0.6725, 0.5853], ["N", 0.3389, 0.0098, 0.5832], ["N", 0.1672, 0.1734, 0.5833], ["N", 0.3376, 0.5043, 0.5854], ["N", 0.4978, 0.8354, 0.5841], ["N", 0.5038, 0.3366, 0.583], ["N", 0.6734, 0.6733, 0.5835], ["N", 0.8345, 0.0005, 0.5825], ["N", 0.6702, 0.171, 0.5829], ["N", 0.8356, 0.5031, 0.5829], ["N", 0.0078, 0.8416, 0.5831], ["N", 0.0031, 0.3391, 0.5832], ["Ga", 0.1676, 0.6676, 0.543], ["Ga", 0.334, 0.0013, 0.5418], ["Ga", 0.1665, 0.1677, 0.542], ["Ga", 0.3339, 0.5008, 0.543], ["Ga", 0.499, 0.8329, 0.5425], ["Ga", 0.5008, 0.3338, 0.5419], ["Ga", 0.6678, 0.6678, 0.5422], ["Ga", 0.8334, 0.9992, 0.5416], ["Ga", 0.6667, 0.1676, 0.5417], ["Ga", 0.8335, 0.5, 0.542], ["Ga", 0.0012, 0.8345, 0.5419], ["Ga", 0.0011, 0.3346, 0.5418], ["N", 0.0, 0.5, 0.5283], ["N", 0.1667, 0.8333, 0.5283], ["N", 0.0, 0.0, 0.5283], ["N", 0.1667, 0.3333, 0.5283], ["N", 0.3333, 0.6667, 0.5283], ["N", 0.3333, 0.1667, 0.5283], ["N", 0.5, 0.5, 0.5283], ["N", 0.6667, 0.8333, 0.5283], ["N", 0.5, 0.0, 0.5283], ["N", 0.6667, 0.3333, 0.5283], ["N", 0.8333, 0.6667, 0.5283], ["N", 0.8333, 0.1667, 0.5283], ["Ga", 0.0, 0.5, 0.4867], ["Ga", 0.1667, 0.8333, 0.4867], ["Ga", 0.0, 0.0, 0.4867], ["Ga", 0.1667, 0.3333, 0.4867], ["Ga", 0.3333, 0.6667, 0.4867], ["Ga", 0.3333, 0.1667, 0.4867], ["Ga", 0.5, 0.5, 0.4867], ["Ga", 0.6667, 0.8333, 0.4867], ["Ga", 0.5, 0.0, 0.4867], ["Ga", 0.6667, 0.3333, 0.4867], ["Ga", 0.8333, 0.6667, 0.4867], ["Ga", 0.8333, 0.1667, 0.4867], ["N", 0.1667, 0.6667, 0.473], ["N", 0.3333, 1.0, 0.473], ["N", 0.1667, 0.1667, 0.473], ["N", 0.3333, 0.5, 0.473], ["N", 0.5, 0.8333, 0.473], ["N", 0.5, 0.3333, 0.473], ["N", 0.6667, 0.6667, 0.473], ["N", 0.8333, 1.0, 0.473], ["N", 0.6667, 0.1667, 0.473], ["N", 0.8333, 0.5, 0.473], ["N", 0.0, 0.8333, 0.473], ["N", 1.0, 0.3333, 0.473], ["Ga", 0.1667, 0.6667, 0.4314], ["Ga", 0.3333, 1.0, 0.4314], ["Ga", 0.1667, 0.1667, 0.4314], ["Ga", 0.3333, 0.5, 0.4314], ["Ga", 0.5, 0.8333, 0.4314], ["Ga", 0.5, 0.3333, 0.4314], ["Ga", 0.6667, 0.6667, 0.4314], ["Ga", 0.8333, 1.0, 0.4314], ["Ga", 0.6667, 0.1667, 0.4314], ["Ga", 0.8333, 0.5, 0.4314], ["Ga", 0.0, 0.8333, 0.4314], ["Ga", 1.0, 0.3333, 0.4314], ["N", 0.0, 0.5, 0.4178], ["N", 0.1667, 0.8333, 0.4178], ["N", 0.0, 0.0, 0.4178], ["N", 0.1667, 0.3333, 0.4178], ["N", 0.3333, 0.6667, 0.4178], ["N", 0.3333, 0.1667, 0.4178], ["N", 0.5, 0.5, 0.4178], ["N", 0.6667, 0.8333, 0.4178], ["N", 0.5, 0.0, 0.4178], ["N", 0.6667, 0.3333, 0.4178], ["N", 0.8333, 0.6667, 0.4178], ["N", 0.8333, 0.1667, 0.4178], ["Ga", 0.0, 0.5, 0.3761], ["Ga", 0.1667, 0.8333, 0.3761], ["Ga", 0.0, 0.0, 0.3761], ["Ga", 0.1667, 0.3333, 0.3761], ["Ga", 0.3333, 0.6667, 0.3761], ["Ga", 0.3333, 0.1667, 0.3761], ["Ga", 0.5, 0.5, 0.3761], ["Ga", 0.6667, 0.8333, 0.3761], ["Ga", 0.5, 0.0, 0.3761], ["Ga", 0.6667, 0.3333, 0.3761], ["Ga", 0.8333, 0.6667, 0.3761], ["Ga", 0.8333, 0.1667, 0.3761], ["N", 0.1667, 0.6667, 0.3625], ["N", 0.3333, 1.0, 0.3625], ["N", 0.1667, 0.1667, 0.3625], ["N", 0.3333, 0.5, 0.3625], ["N", 0.5, 0.8333, 0.3625], ["N", 0.5, 0.3333, 0.3625], ["N", 0.6667, 0.6667, 0.3625], ["N", 0.8333, 1.0, 0.3625], ["N", 0.6667, 0.1667, 0.3625], ["N", 0.8333, 0.5, 0.3625], ["N", 0.0, 0.8333, 0.3625], ["N", 1.0, 0.3333, 0.3625], ["H", 0.3333, 1.0, 0.3408], ["H", 0.1667, 0.1667, 0.3408], ["H", 0.3333, 0.5, 0.3408], ["H", 0.5, 0.8333, 0.3408], ["H", 0.6667, 0.6667, 0.3408], ["H", 0.6667, 0.1667, 0.3408], ["H", 0.8333, 0.5, 0.3408], ["H", 0.0, 0.8333, 0.3408], ["H", 1.0, 0.3333, 0.3408], ["Ga", 0.0001, 0.4946, 0.9995], ["Ga", 0.1634, 0.8275, 0.9996], ["Ga", 0.9969, 0.9967, 0.9989], ["Ga", 0.1642, 0.3263, 0.9991], ["Ga", 0.327, 0.6607, 0.0009], ["Ga", 0.3273, 0.161, 0.0003], ["Ga", 0.4982, 0.495, 0.9966], ["Ga", 0.664, 0.8313, 1.0], ["Ga", 0.4966, 0.9939, 0.0009], ["Ga", 0.6589, 0.3246, 0.002], ["Ga", 0.8337, 0.6651, 0.006], ["Ga", 0.832, 0.1618, 0.0009], ["N", 0.1617, 0.6606, 0.0146], ["N", 0.3301, 0.9946, 0.0134], ["N", 0.1611, 0.1602, 0.0139], ["N", 0.3334, 0.4951, 0.0123], ["N", 0.4967, 0.8268, 0.0142], ["N", 0.4959, 0.3318, 0.0139], ["N", 0.6638, 0.6625, 0.0125], ["N", 0.8299, 0.9952, 0.014], ["N", 0.6651, 0.1608, 0.0146], ["N", 0.8309, 0.4951, 0.0127], ["N", 0.9989, 0.8322, 0.0141], ["N", 0.9976, 0.3289, 0.0139], ["Ga", 0.1662, 0.6661, 0.0554], ["Ga", 0.3331, 0.9996, 0.055], ["Ga", 0.1658, 0.1661, 0.055], ["Ga", 0.3334, 0.4989, 0.0543], ["Ga", 0.4995, 0.8326, 0.0553], ["Ga", 0.4987, 0.3336, 0.055], ["Ga", 0.6642, 0.6658, 0.0553], ["Ga", 0.8332, 0.9997, 0.0552], ["Ga", 0.6667, 0.1652, 0.0556], ["Ga", 0.8337, 0.4981, 0.0556], ["Ga", 0.0018, 0.8354, 0.0558], ["Ga", 0.0001, 0.3327, 0.0551], ["N", 0.0, 0.5, 0.0689], ["N", 0.1667, 0.8333, 0.0689], ["N", 0.0, 0.0, 0.0689], ["N", 0.1667, 0.3333, 0.0689], ["N", 0.3333, 0.6667, 0.0689], ["N", 0.3333, 0.1667, 0.0689], ["N", 0.5, 0.5, 0.0689], ["N", 0.6667, 0.8333, 0.0689], ["N", 0.5, 0.0, 0.0689], ["N", 0.6667, 0.3333, 0.0689], ["N", 0.8333, 0.6667, 0.0689], ["N", 0.8333, 0.1667, 0.0689], ["Ga", 0.0, 0.5, 0.1106], ["Ga", 0.1667, 0.8333, 0.1106], ["Ga", 0.0, 0.0, 0.1106], ["Ga", 0.1667, 0.3333, 0.1106], ["Ga", 0.3333, 0.6667, 0.1106], ["Ga", 0.3333, 0.1667, 0.1106], ["Ga", 0.5, 0.5, 0.1106], ["Ga", 0.6667, 0.8333, 0.1106], ["Ga", 0.5, 0.0, 0.1106], ["Ga", 0.6667, 0.3333, 0.1106], ["Ga", 0.8333, 0.6667, 0.1106], ["Ga", 0.8333, 0.1667, 0.1106], ["N", 0.1667, 0.6667, 0.1242], ["N", 0.3333, 1.0, 0.1242], ["N", 0.1667, 0.1667, 0.1242], ["N", 0.3333, 0.5, 0.1242], ["N", 0.5, 0.8333, 0.1242], ["N", 0.5, 0.3333, 0.1242], ["N", 0.6667, 0.6667, 0.1242], ["N", 0.8333, 1.0, 0.1242], ["N", 0.6667, 0.1667, 0.1242], ["N", 0.8333, 0.5, 0.1242], ["N", 0.0, 0.8333, 0.1242], ["N", 1.0, 0.3333, 0.1242], ["Ga", 0.1667, 0.6667, 0.1659], ["Ga", 0.3333, 1.0, 0.1659], ["Ga", 0.1667, 0.1667, 0.1659], ["Ga", 0.3333, 0.5, 0.1659], ["Ga", 0.5, 0.8333, 0.1659], ["Ga", 0.5, 0.3333, 0.1659], ["Ga", 0.6667, 0.6667, 0.1659], ["Ga", 0.8333, 1.0, 0.1659], ["Ga", 0.6667, 0.1667, 0.1659], ["Ga", 0.8333, 0.5, 0.1659], ["Ga", 0.0, 0.8333, 0.1659], ["Ga", 1.0, 0.3333, 0.1659], ["N", 0.0, 0.5, 0.1795], ["N", 0.1667, 0.8333, 0.1795], ["N", 0.0, 0.0, 0.1795], ["N", 0.1667, 0.3333, 0.1795], ["N", 0.3333, 0.6667, 0.1795], ["N", 0.3333, 0.1667, 0.1795], ["N", 0.5, 0.5, 0.1795], ["N", 0.6667, 0.8333, 0.1795], ["N", 0.5, 0.0, 0.1795], ["N", 0.6667, 0.3333, 0.1795], ["N", 0.8333, 0.6667, 0.1795], ["N", 0.8333, 0.1667, 0.1795], ["Ga", 0.0, 0.5, 0.2211], ["Ga", 0.1667, 0.8333, 0.2211], ["Ga", 0.0, 0.0, 0.2211], ["Ga", 0.1667, 0.3333, 0.2211], ["Ga", 0.3333, 0.6667, 0.2211], ["Ga", 0.3333, 0.1667, 0.2211], ["Ga", 0.5, 0.5, 0.2211], ["Ga", 0.6667, 0.8333, 0.2211], ["Ga", 0.5, 0.0, 0.2211], ["Ga", 0.6667, 0.3333, 0.2211], ["Ga", 0.8333, 0.6667, 0.2211], ["Ga", 0.8333, 0.1667, 0.2211], ["N", 0.1667, 0.6667, 0.2348], ["N", 0.3333, 1.0, 0.2348], ["N", 0.1667, 0.1667, 0.2348], ["N", 0.3333, 0.5, 0.2348], ["N", 0.5, 0.8333, 0.2348], ["N", 0.5, 0.3333, 0.2348], ["N", 0.6667, 0.6667, 0.2348], ["N", 0.8333, 1.0, 0.2348], ["N", 0.6667, 0.1667, 0.2348], ["N", 0.8333, 0.5, 0.2348], ["N", 0.0, 0.8333, 0.2348], ["N", 1.0, 0.3333, 0.2348], ["H", 0.3333, 1.0, 0.2565], ["H", 0.1667, 0.1667, 0.2565], ["H", 0.3333, 0.5, 0.2565], ["H", 0.5, 0.8333, 0.2565], ["H", 0.6667, 0.6667, 0.2565], ["H", 0.6667, 0.1667, 0.2565], ["H", 0.8333, 0.5, 0.2565], ["H", 0.0, 0.8333, 0.2565], ["H", 1.0, 0.3333, 0.2565], ["O", 0.1431, 0.3297, 0.6383], ["O", 0.5761, 0.4286, 0.7341], ["O", 0.6052, 0.7072, 0.7613], ["O", 0.1218, 0.3058, 0.8027], ["O", 0.6384, 0.9858, 0.9135], ["Hf", 0.6826, 0.2934, 0.7056], ["O", 0.7729, 0.2215, 0.6805], ["O", 0.654, 0.857, 0.6353], ["O", 0.1941, 0.5664, 0.8309], ["O", 0.6924, 0.5758, 0.8753], ["O", 0.7805, 0.3606, 0.7447], ["Hf", 0.338, 0.2533, 0.8663], ["O", 0.216, 0.879, 0.6361], ["O", 0.1379, 0.4894, 0.9118], ["Hf", 0.117, 0.3217, 0.7197], ["O", 0.2187, 0.7859, 0.862], ["Sm", 0.4275, 0.5592, 0.668], ["Hf", 0.7509, 0.1635, 0.7648], ["Hf", 0.6577, 0.1528, 0.9384], ["O", 0.9575, 0.9712, 0.9612], ["Hf", 0.7252, 0.5295, 0.6556], ["O", 0.924, 0.2305, 0.7376], ["O", 0.9622, 0.8177, 0.8618], ["O", 0.318, 0.6735, 0.962], ["O", 0.3863, 0.682, 0.7939], ["O", 0.3247, 0.1709, 0.9622], ["O", 0.322, 0.791, 0.9127], ["O", 0.169, 0.1226, 0.8402], ["Hf", 0.5467, 0.1545, 0.8148], ["Sm", 0.9619, 0.4052, 0.8173], ["O", 0.6487, 0.609, 0.6842], ["O", 0.8483, 0.132, 0.7997], ["Sm", 0.4435, 0.9784, 0.879], ["Hf", 0.6765, 0.6519, 0.7255], ["O", 0.475, 0.6629, 0.9089], ["O", 0.684, 0.4593, 0.9234], ["Hf", 0.8274, 0.9714, 0.9349], ["O", 0.4976, 0.2439, 0.7817], ["O", 0.6028, 0.1094, 0.732], ["Hf", 0.0846, 0.9205, 0.7202], ["O", 0.8683, 0.8489, 0.7182], ["O", 0.6768, 0.3513, 0.6364], ["O", 0.8761, 0.6755, 0.6345], ["Hf", 0.6733, 0.0157, 0.6561], ["Sm", 0.3596, 0.244, 0.7273], ["O", 0.5208, 0.4936, 0.957], ["O", 0.1254, 0.8099, 0.8127], ["O", 0.9096, 0.9029, 0.8056], ["O", 0.0116, 0.0201, 0.6354], ["O", 0.3677, 0.9964, 0.83], ["Hf", 0.5892, 0.515, 0.8327], ["Hf", 0.6759, 0.4218, 0.7725], ["Hf", 0.7884, 0.8114, 0.8659], ["Hf", 0.1466, 0.1631, 0.6591], ["O", 0.5178, 0.0361, 0.6362], ["Hf", 0.3063, 0.7822, 0.8208], ["O", 0.0035, 0.4925, 0.637], ["O", 0.2786, 0.3399, 0.6926], ["O", 0.6266, 0.2809, 0.9642], ["Hf", 0.1356, 0.6625, 0.9355], ["O", 0.8279, 0.153, 0.9605], ["O", 0.3738, 0.9015, 0.6845], ["Hf", 0.3646, 0.0512, 0.6594], ["O", 0.293, 0.0188, 0.7356], ["O", 0.4228, 0.3722, 0.9029], ["Hf", 0.8558, 0.0256, 0.7188], ["O", 0.5169, 0.1628, 0.9141], ["O", 0.5669, 0.0141, 0.7906], ["O", 0.6443, 0.1262, 0.853], ["Hf", 0.1569, 0.9227, 0.8494], ["Hf", 0.4751, 0.2909, 0.9378], ["Hf", 0.9906, 0.1141, 0.8228], ["O", 0.2553, 0.438, 0.7505], ["O", 0.9349, 0.1444, 0.9098], ["Hf", 0.8197, 0.4842, 0.8927], ["O", 0.8188, 0.3017, 0.9115], ["Sm", 0.1573, 0.692, 0.6626], ["O", 0.5125, 0.9821, 0.962], ["O", 0.5064, 0.3005, 0.8442], ["O", 0.7429, 0.9802, 0.7536], ["Hf", 0.2982, 0.4728, 0.8103], ["O", 0.3238, 0.7597, 0.7415], ["O", 0.3268, 0.658, 0.6404], ["O", 0.0793, 0.7559, 0.7012], ["O", 0.4722, 0.4739, 0.7981], ["O", 0.3612, 0.4505, 0.8501], ["O", 0.6935, 0.951, 0.6937], ["O", 0.9951, 0.1773, 0.6847], ["O", 0.6541, 0.8284, 0.9602], ["Sm", 0.2924, 0.6117, 0.8769], ["O", 0.4498, 0.8066, 0.8486], ["Hf", 0.9647, 0.3258, 0.6604], ["O", 0.5427, 0.5114, 0.6353], ["Hf", 0.9464, 0.7357, 0.7905], ["O", 0.0052, 0.4811, 0.9602], ["O", 0.8389, 0.1627, 0.6334], ["Hf", 0.4132, 0.9466, 0.7248], ["O", 0.4851, 0.2022, 0.6911], ["O", 0.9864, 0.633, 0.9083], ["O", 0.8046, 0.6215, 0.7539], ["O", 0.0543, 0.8134, 0.7557], ["O", 0.7532, 0.5559, 0.8088], ["Hf", 0.4034, 0.6399, 0.7506], ["Hf", 0.8259, 0.1871, 0.8739], ["O", 0.4802, 0.6405, 0.7131], ["Sm", 0.9849, 0.5839, 0.7343], ["O", 0.0813, 0.4585, 0.6954], ["Hf", 0.4777, 0.8053, 0.9377], ["O", 0.9958, 0.2625, 0.8512], ["O", 0.2006, 0.0446, 0.6841], ["O", 0.1418, 0.312, 0.9611], ["O", 0.3203, 0.1813, 0.6358], ["O", 0.6449, 0.7167, 0.8356], ["O", 0.828, 0.0026, 0.8555], ["O", 0.1282, 0.7903, 0.9624], ["O", 0.9833, 0.5664, 0.7832], ["O", 0.7627, 0.7969, 0.9094], ["Hf", 0.0158, 0.326, 0.9354], ["O", 0.0953, 0.1196, 0.7298], ["Hf", 0.5978, 0.5811, 0.9156], ["Sm", 0.6691, 0.87, 0.7978], ["O", 0.8104, 0.4887, 0.692], ["O", 0.2895, 0.0641, 0.8801], ["O", 0.8565, 0.3939, 0.8596], ["O", 0.7413, 0.2991, 0.7971]]}, "definitions": "The barrier for holes is the channel's valence edge less the insulator's, and that for electrons is the insulator's conduction edge less the channel's. By our own rule, the glass's valence edge passes over one filled level for every 20 anions, which in oxides usually puts it 0.2 to 0.7 eV under the highest, and with nitrogen can put it further. Its conduction edge passes over up to as many empty levels that are spread over fewer than ten atoms.", "run_times": ["r²SCAN and HSE06 on the channel's crystal in our DFT code (4 atoms): 11 s on 16 vCPUs (Intel Xeon).", "melt, quench and vibrations of the glass with PET-MAD, 6 runs (87 atoms): 969 to 1,688 s each on 4 vCPUs (AMD EPYC, Intel Xeon).", "r²SCAN relaxation of the glass in our DFT code, 6 runs (87 atoms): 124 to 703 s each on 16 vCPUs (AMD EPYC, Intel Xeon).", "levels of the glass in our DFT code, once with HSE06 and twice with dielectric-dependent PBE0, 6 runs (87 atoms): 295 to 538 s each on 16 vCPUs (AMD EPYC, Intel Xeon).", "melt and quench of the insulator on the channel with PET-MAD, 10 runs (293 atoms): 997 to 1,511 s each on 16 vCPUs (AMD EPYC, Intel Xeon).", "r²SCAN relaxation of the stack in our DFT code, 10 runs (383 atoms): 609 to 1,025 s each on 16 vCPUs (AMD EPYC, Intel Xeon)."]}